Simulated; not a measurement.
{"formula": "ScAl3N4", "space_group": "Cm", "property": "point defect", "of": {"defect": "Al on Sc's site"}, "method": {"name": "DD-RSH-CAM supercell at one k-point, with the atoms held where r²SCAN left them after a search in PBEsol, and corrected for its size", "program": "VASP 6.6.1, with our DFT code for the band gap and the permittivities, and pydefect 0.10.1 for the correction", "known_error": "This sort of defect wasn't checked systematically, but donors' levels deeper than 0.1 eV were 0.4 eV from measured ones on average, and anion vacancies' 0.2 eV."}, "notes": ["Charges from +2 to −2 were calculated, in a supercell of 72 atoms whose images lie 9.6 Å apart. There, at one mean-value k-point, away from Γ, VASP relaxed 15 defect structures with PBEsol, and then, with r²SCAN, the best at each charge that the defect held. A relaxation stops, often at its first step in the second functional, once it is predicted to gain under 4 meV more in the first or 8 meV in the second, and that gain is counted. One that runs out of steps may have up to 50 meV left. The size correction (after Kumagai and Oba) uses a static permittivity of 9.0 to 10.9 by axis.", "An electron that might trap itself beside it wasn't sought. Only the nearest neighbours are listed, so longer bonds may be left out.", "The remaining notes are on the crystal's structure and ground state.", "The gap in r²SCAN is typically 20 to 30% too narrow, by our tests."], "caution": "Some of these results are doubtful; see the notes after them.", "values": {"host_band_gap_eV": 5.64, "stable_charges": null, "transition_levels": [{"charges": "+1/0", "above_valence_band_eV": 0.73, "below_conduction_band_eV": 4.91}, {"charges": "0/-1", "above_valence_band_eV": null, "below_conduction_band_eV": null}]}, "structure": {"cell": {"a": 11.564, "b": 3.205, "c": 5.596, "beta": 118.94}, "sites": [["Sc", "2a", 0, 0, 0], ["Al", "2a", 0.2402, 0, 0.8994], ["Al", "2a", 0.4946, 0, 0.4882], ["Al", "2a", 0.7479, 0, 0.4151], ["N", "2a", 0.052, 0, 0.6956], ["N", "2a", 0.3007, 0, 0.2941], ["N", "2a", 0.5628, 0, 0.2479], ["N", "2a", 0.7946, 0, 0.7943]], "relaxed_in": "r²SCAN", "starting_structure": "an ordered model of a disordered alloy, made by putting other elements into a structure from the Materials Project or the Crystallography Open Database and relaxing it with the learned potential PET-OMat"}, "ground_state": {"method": "r²SCAN", "program": "our DFT code", "energy_above_hull_meV_per_atom": 157, "magnetic_order": "none"}, "notes_on_the_results": {"notes": ["VASP then ran DD-RSH-CAM on five of the defect's structures and on the perfect cell, with the atoms held. Those are the states that were stable in r²SCAN or might become so, and the hybrid hasn't tested any other charge. The valence-band top is the perfect cell's highest level, moved by r²SCAN's step from its k-point to the true top, and the gap of 5.6 eV is DD-RSH-CAM's by our DFT code. DD-RSH-CAM's share of exact exchange falls from 100% at short range to 21% at long range, which is the inverse of the crystal's electronic permittivity, and is half way between at 0.3 Å.", "The study in r²SCAN has these doubts. At a charge of −1, but for the move of the conduction-band bottom to HSE06's, electrons are bound hardly more deeply than in the perfect crystal, if at all, and may lie on the host. So that charge isn't counted. By this method a hole also traps itself in the perfect crystal, by perhaps 0.29 eV, so no more than the rest of its depth binds it to the defect. Whether a charge more negative than 0 is stable isn't known, since that turns on an energy that this method can't give. The hybrid ran only on its structures, so a level beside a charge of −1 isn't settled here either.", "As the Fermi level rises through the gap, the defect's charge seems to go from +1 to 0, then −1. (+1/0) lies 0.73 eV above the valence-band top and 4.91 eV below the conduction-band bottom. (0/−1) isn't settled, and came out 5.60 eV above the valence-band top and 0.04 eV below the conduction-band bottom.", "Counting from the valence-band top, the study from r²SCAN's energies, in HSE06's gap of 5.0 eV, has (+1/0) at 0.44 eV; (0/−1) at 5.01 eV. That puts (+1/0) 4.58 eV and (0/−1) 0.01 eV below HSE06's conduction-band bottom. That study's energy at a charge of +1 isn't plain r²SCAN's, whose self-interaction tends to spread a carrier. The trapped hole's energy is taken from its orbital, as calculated in the same structure without that carrier. Not all of that study's levels are settled.", "At a charge of 0, it has 4 N at 1.88 to 1.92 Å, where Sc had 4 N at 2.01 to 2.08 Å. At a charge of −1, with one unpaired electron and 71% of the atoms' spin on two Sc, it has 4 N at 1.86 to 1.90 Å, where Sc had 4 N at 2.01 to 2.08 Å. At a charge of +1, with one unpaired electron and 77% of the atoms' spin on two N, it has 4 N at 1.87 Å, where Sc had 4 N at 2.01 to 2.08 Å.", "With self-interaction taken out, the study in r²SCAN traps a hole 0.44 eV from the valence-band top, at a charge of +1. Methods can differ by half an eV or more on such a carrier, even on one structure."]}, "run_times": {"this_property": ["Our DFT code, r²SCAN DFPT permittivity and Born charges with their ground state (8 atoms, 96 k-points, further k-points of its own for the field's response): 5 s on 16 vCPUs (AMD EPYC).", "Our DFT code, RPA@r²SCAN dielectric matrix at one q-point with its ground state (8 atoms, 6 k-points, 815 empty bands, 150 eV screening cutoff): 10 s on 4 vCPUs (AMD EPYC).", "Our DFT code, DD-RSH-CAM single point (8 atoms, 72 k-points): 18 s on 16 vCPUs (AMD EPYC).", "Our DFT code, DD-RSH-CAM's screened stand-in single point with band energies (8 atoms, 72 k-points, bands at 6 k-points): 22 s on 16 vCPUs (Intel Xeon).", "Our DFT code, r²SCAN single point (8 atoms, 96 k-points): 5 s on 4 vCPUs (AMD EPYC).", "Our DFT code, HSE06 single point with band energies (8 atoms, 72 k-points, bands at 6 k-points): 33 s on 16 vCPUs (AMD EPYC).", "Our DFT code, r²SCAN single point with band energies (8 atoms, 225 k-points, bands at 4 k-points): 9 s on 4 vCPUs (AMD EPYC).", "Our DFT code, r²SCAN DFPT Γ-point phonons, permittivity and Born charges with their ground state (8 atoms, 96 k-points, further k-points of its own for the field's response): 12 s on 16 vCPUs (AMD EPYC).", "pydefect, finite-size charge corrections, 25 runs: 2 to 4 s each on 4 vCPUs, summing to 60 s.", "Its runs, timed or not, include those on the perfect crystal, and the semilocal search for the defect's structures."]}}